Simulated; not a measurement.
{"material": "amorphous SiO₂/largely crystalline HfO₂ with an oxide layer of 75% Sr and 25% Mg", "family": "dipole layers between amorphous silica and largely crystalline hafnia", "design": {"dopant": "Mg", "codopant": "Sr", "share": 75}, "added_cations_1e14_per_cm2": {"Mg": 1.81, "Sr": 5.44}, "method": "Learned potentials made this structure. NEP89 quenched the two films, and PET-MAD relaxed them, and then, with every mass set to 25 u, melted the middle of the stack at 5000 K, held it at 3200 K for 4.5 ps, cooled it to 1400 K in 9 ps and then to 100 K, and relaxed it. r²SCAN at 500 eV (PAW, Γ point, dipole correction) then relaxed it for up to 12 steps, towards 0.12 eV/Å. Atoms tagged 0 stayed where the potentials put them, and those tagged 2 moved as one body. The undoped stacks' and crystalline oxides' values were calculated beforehand in the DFT code, with the same PAW files. A threshold shift is the vacuum step of a blank, which is the same stack with a layer of HfO₂, less this stack's.", "check_against_measurements": "This method missed its check: for six elements, differences between mean shifts were 0.32 V off, where 0.25 was allowed and predicting no change gives 0.44. That supports a large change's direction, and not its size. The other quantities are unchecked. Measured with Sr alone, in other stacks: the most negative of five caps of unknown dose (Kirsch et al., Applied Physics Letters, 2008), whose shifts were 0.25 to 0.6 V in size (Sivasubramani et al., VLSI Symposium 2007).", "limits": "There is no silicon channel, gate metal or fixed charge, and the layer was put at the interface by hand. The potentials have no explicit long-range electrostatics. PET-MAD's energies favour large dipoles more than r²SCAN's do, so it probably exaggerates differences between layers. The slab's free faces can set its gap. The melt's height is fixed by an assumed volume for each oxide, which the added thickness mostly repeats.", "note": "This is one small glass. Its step scatters from glass to glass by 0.6 to 1.2 V, depending on the layer, so only the mean of many is a prediction. A state's shares are as the DFT code divides it among the atoms, and another division would give other shares.", "zero_of_the_shifts": "The blank only adds HfO₂ to HfO₂, which should shift nothing, yet its vacuum step lies 0.26 ± 0.05 V from that of the stack with no layer, for an unknown cause. So the zero of these shifts is unsure by about that much, and those from the blank were mostly more negative than the measured ones.", "threshold_shift_of_all_cells_V": {"mean": -1.016, "standard_error": 0.078, "cells": 127, "mean_from_the_stack_with_no_layer": -0.744}, "r2SCAN": {"vacuum_step_hafnia_less_silica_eV": 0.007, "slab_gap_eV": 3.862, "highest_filled_state_shares": {"O": 0.95, "Si": 0.0, "Hf": 0.05, "Sr": 0.0, "Mg": 0.0}, "lowest_empty_state_shares": {"O": 0.64, "Si": 0.17, "Hf": 0.02, "Sr": 0.16, "Mg": 0.01}, "threshold_shift_V": -1.596, "largest_force_left_eV_per_angstrom": 0.031, "dopants": {"Mg": {"effective_coordination_number": 4.49, "oxygen_bond_angstrom": 2.042, "share_of_its_oxygens_on_Si": 0.22, "share_of_its_oxygens_on_Hf": 0.78}, "Sr": {"effective_coordination_number": 4.78, "oxygen_bond_angstrom": 2.531, "share_of_its_oxygens_on_Si": 0.38, "share_of_its_oxygens_on_Hf": 0.67}}, "Si_O_Si_bridges": 44, "oxygens_on_one_Si": 8, "O_O_bonds": 0}, "structure_from_the_learned_potentials": {"cell_angstrom": [10.5, 10.5, 29.0], "elements": "O Si O O Si O O O O O O O Si Si O O Si Si O O Si O O O O O O Si Si O Si Si O Si Si Si O Si O O O Si Si O O O O O Si Si O O Si Si O O O O O O Si O O O O Si O O O O Si O O O O Hf O O Hf O O O O O O O Hf O O O O O O Hf O O O O Hf O O O Hf Hf O O Hf Hf O O O O O O O O Hf O Hf O Hf Hf O Hf O Hf O Hf O Hf Hf O Hf O O Hf O Hf Hf O O Hf O Hf O Sr O O Sr O Mg O Sr O Mg Sr Sr Sr O O", "tags": "1110101000100111000001001001111110110001010111110001001000010100101100101222221122111122212121221122121111222111111212221222212121112121222112111111111111111111", "positions_angstrom": [[10.055, 8.308, 9.938], [1.374, 2.051, 10.85], [10.465, 1.674, 10.209], [10.174, 3.996, 5.327], [6.655, 1.888, 12.004], [6.128, 1.006, 5.805], [5.995, 1.493, 10.504], [4.032, 7.667, 8.428], [0.287, 7.834, 7.643], [8.171, 8.088, 7.993], [6.465, 0.907, 13.24], [9.475, 1.37, 5.718], [5.433, 10.312, 6.7], [3.147, 3.955, 9.549], [9.2, 10.342, 11.564], [10.083, 10.147, 14.122], [9.619, 8.668, 8.393], [2.504, 10.096, 6.961], [2.319, 4.42, 5.706], [2.261, 8.677, 6.159], [0.765, 8.012, 6.099], [6.946, 6.861, 10.067], [1.303, 0.606, 6.588], [10.314, 9.224, 5.488], [7.552, 8.75, 15.13], [5.412, 8.695, 6.382], [7.575, 3.194, 5.629], [0.71, 7.767, 10.945], [3.474, 0.283, 11.874], [2.144, 5.125, 10.049], [7.825, 7.581, 14.019], [9.03, 1.17, 10.692], [10.097, 4.302, 9.988], [4.936, 7.294, 7.124], [4.446, 3.471, 12.163], [0.844, 4.784, 10.906], [6.409, 2.52, 7.932], [6.594, 1.3, 8.993], [6.242, 6.45, 7.572], [2.378, 2.521, 9.664], [8.523, 5.543, 8.551], [9.794, 9.41, 12.76], [10.264, 0.127, 6.372], [8.151, 1.032, 9.356], [1.148, 3.429, 11.791], [5.127, 9.33, 18.517], [0.944, 3.688, 16.446], [3.708, 9.942, 13.212], [9.132, 2.937, 6.036], [0.816, 5.0, 5.96], [6.099, 10.469, 8.182], [2.219, 7.819, 10.337], [6.217, 2.586, 6.306], [9.75, 4.507, 8.425], [0.708, 8.697, 12.26], [9.269, 3.171, 7.64], [0.504, 5.069, 7.558], [4.152, 6.164, 6.248], [0.719, 6.55, 5.395], [3.98, 9.675, 10.664], [3.755, 4.588, 6.478], [4.047, 1.838, 12.203], [2.544, 9.824, 8.553], [3.454, 4.271, 8.042], [1.927, 0.709, 11.546], [7.463, 6.754, 8.564], [4.362, 3.97, 10.596], [8.244, 2.239, 11.667], [3.888, 0.28, 6.558], [4.923, 3.544, 5.98], [3.274, 8.731, 9.472], [9.679, 10.195, 7.835], [4.633, 9.709, 15.997], [2.704, 2.378, 21.653], [10.478, 2.37, 21.847], [4.108, 7.619, 22.143], [2.736, 0.621, 23.604], [7.988, 0.622, 23.604], [10.015, 10.063, 18.304], [8.756, 8.143, 12.8], [10.472, 5.866, 21.852], [7.982, 4.12, 23.618], [1.237, 5.607, 18.762], [6.787, 4.188, 19.216], [3.802, 7.574, 20.101], [4.012, 5.598, 17.348], [9.355, 4.117, 22.143], [2.732, 4.118, 23.613], [0.297, 0.615, 23.662], [3.82, 2.543, 17.71], [2.695, 5.864, 21.656], [3.841, 0.648, 20.055], [7.945, 5.864, 21.657], [7.859, 5.945, 19.61], [7.955, 2.38, 21.657], [10.479, 9.364, 21.844], [2.753, 0.238, 17.808], [5.904, 1.598, 16.06], [1.446, 2.369, 23.235], [7.985, 7.617, 23.608], [2.87, 1.39, 15.224], [5.543, 7.624, 23.673], [4.575, 7.78, 16.711], [8.328, 7.5, 16.686], [6.096, 3.412, 12.352], [0.202, 0.634, 16.795], [4.108, 4.121, 22.142], [6.697, 2.372, 23.24], [5.224, 9.369, 21.851], [3.547, 7.302, 15.046], [8.824, 2.756, 17.762], [9.293, 4.114, 20.01], [9.299, 7.42, 20.036], [3.81, 4.183, 19.976], [9.021, 5.821, 17.847], [0.293, 7.618, 23.668], [2.989, 2.419, 19.562], [5.548, 0.621, 23.665], [9.36, 7.615, 22.14], [5.541, 4.12, 23.672], [6.92, 9.439, 19.553], [4.114, 0.622, 22.139], [2.733, 7.617, 23.61], [6.692, 5.87, 23.243], [5.229, 2.373, 21.85], [7.855, 2.453, 19.469], [5.221, 5.872, 21.856], [2.978, 9.317, 19.364], [2.702, 9.368, 21.654], [3.158, 5.945, 19.111], [4.874, 0.67, 17.491], [1.184, 2.596, 18.837], [1.445, 9.365, 23.235], [2.865, 7.878, 17.838], [7.954, 9.368, 21.656], [10.329, 4.095, 18.138], [0.291, 4.116, 23.669], [9.365, 0.617, 22.138], [6.695, 9.369, 23.237], [9.019, 0.59, 19.86], [8.031, 9.392, 17.9], [1.441, 5.864, 23.239], [6.425, 1.07, 18.956], [1.829, 1.859, 16.772], [10.189, 8.319, 17.162], [8.122, 0.626, 15.318], [6.408, 6.87, 16.924], [6.589, 6.839, 13.314], [2.64, 5.043, 15.278], [8.703, 6.549, 14.949], [4.745, 0.685, 14.522], [0.383, 6.224, 11.517], [7.738, 5.456, 11.634], [3.782, 4.465, 13.199], [0.27, 7.297, 18.767], [1.846, 9.467, 15.263], [5.892, 4.11, 17.026], [4.41, 7.537, 12.819], [6.658, 7.502, 19.682], [0.974, 9.193, 19.323]]}, "structure_after_r2SCAN": {"cell_angstrom": [10.5, 10.5, 29.0], "elements": "O Si O O Si O O O O O O O Si Si O O Si Si O O Si O O O O O O Si Si O Si Si O Si Si Si O Si O O O Si Si O O O O O Si Si O O Si Si O O O O O O Si O O O O Si O O O O Si O O O O Hf O O Hf O O O O O O O Hf O O O O O O Hf O O O O Hf O O O Hf Hf O O Hf Hf O O O O O O O O Hf O Hf O Hf Hf O Hf O Hf O Hf O Hf Hf O Hf O O Hf O Hf Hf O O Hf O Hf O Sr O O Sr O Mg O Sr O Mg Sr Sr Sr O O", "tags": "1110101000100111000001001001111110110001010111110001001000010100101100101222221122111122212121221122121111222111111212221222212121112121222112111111111111111111", "positions_angstrom": [[10.066, 8.278, 9.922], [1.368, 2.034, 10.823], [10.453, 1.703, 10.172], [10.174, 3.996, 5.327], [6.645, 1.828, 11.993], [6.128, 1.006, 5.805], [5.986, 1.488, 10.483], [4.032, 7.667, 8.428], [0.287, 7.834, 7.643], [8.171, 8.088, 7.993], [6.447, 0.801, 13.176], [9.475, 1.37, 5.718], [5.433, 10.312, 6.7], [3.163, 3.936, 9.55], [9.188, 10.327, 11.462], [9.934, 10.116, 14.054], [9.619, 8.668, 8.393], [2.504, 10.096, 6.961], [2.319, 4.42, 5.706], [2.261, 8.677, 6.159], [0.765, 8.012, 6.099], [6.929, 6.839, 10.051], [1.303, 0.606, 6.588], [10.314, 9.224, 5.488], [7.43, 8.634, 14.956], [5.412, 8.695, 6.382], [7.575, 3.194, 5.629], [0.711, 7.759, 10.95], [3.446, 0.232, 11.812], [2.169, 5.11, 10.054], [7.726, 7.518, 13.815], [9.024, 1.186, 10.657], [10.111, 4.32, 9.981], [4.936, 7.294, 7.124], [4.421, 3.398, 12.148], [0.864, 4.773, 10.907], [6.409, 2.52, 7.932], [6.594, 1.3, 8.993], [6.242, 6.45, 7.572], [2.379, 2.513, 9.643], [8.523, 5.543, 8.551], [9.707, 9.388, 12.686], [10.264, 0.127, 6.372], [8.155, 1.066, 9.314], [1.148, 3.405, 11.774], [4.93, 9.101, 18.319], [0.742, 3.489, 16.207], [3.662, 9.836, 13.103], [9.132, 2.937, 6.036], [0.816, 5.0, 5.96], [6.099, 10.469, 8.182], [2.225, 7.83, 10.345], [6.217, 2.586, 6.306], [9.75, 4.507, 8.425], [0.661, 8.687, 12.26], [9.269, 3.171, 7.64], [0.504, 5.069, 7.558], [4.152, 6.164, 6.248], [0.719, 6.55, 5.395], [4.011, 9.686, 10.591], [3.755, 4.588, 6.478], [4.017, 1.777, 12.151], [2.544, 9.824, 8.553], [3.454, 4.271, 8.042], [1.903, 0.662, 11.467], [7.463, 6.754, 8.564], [4.395, 3.924, 10.577], [8.222, 2.236, 11.639], [3.888, 0.28, 6.558], [4.923, 3.544, 5.98], [3.276, 8.727, 9.462], [9.679, 10.195, 7.835], [4.509, 9.531, 15.834], [2.498, 2.163, 21.407], [10.273, 2.155, 21.601], [3.902, 7.405, 21.897], [2.531, 0.406, 23.358], [7.782, 0.407, 23.358], [9.839, 9.833, 18.124], [8.679, 8.121, 12.633], [10.266, 5.652, 21.606], [7.776, 3.906, 23.372], [1.043, 5.383, 18.49], [6.59, 3.958, 18.989], [3.602, 7.354, 19.86], [3.849, 5.418, 17.15], [9.149, 3.902, 21.897], [2.526, 3.904, 23.367], [0.092, 0.4, 23.416], [3.576, 2.334, 17.487], [2.49, 5.649, 21.41], [3.643, 0.456, 19.788], [7.74, 5.649, 21.411], [7.654, 5.715, 19.369], [7.749, 2.165, 21.411], [10.273, 9.15, 21.598], [2.554, -0.002, 17.555], [5.708, 1.456, 15.929], [1.24, 2.154, 22.989], [7.779, 7.403, 23.362], [2.692, 1.192, 15.015], [5.338, 7.409, 23.427], [4.432, 7.6, 16.559], [8.175, 7.312, 16.473], [6.061, 3.334, 12.384], [0.006, 0.445, 16.653], [3.902, 3.906, 21.896], [6.491, 2.158, 22.994], [5.019, 9.154, 21.605], [3.401, 7.169, 14.875], [8.595, 2.54, 17.49], [9.099, 3.892, 19.754], [9.095, 7.213, 19.773], [3.597, 3.973, 19.738], [8.816, 5.595, 17.591], [0.088, 7.403, 23.422], [2.753, 2.226, 19.343], [5.342, 0.406, 23.419], [9.154, 7.401, 21.894], [5.335, 3.906, 23.426], [6.734, 9.193, 19.354], [3.908, 0.408, 21.893], [2.527, 7.402, 23.364], [6.486, 5.655, 22.997], [5.024, 2.158, 21.604], [7.665, 2.234, 19.233], [5.016, 5.657, 21.61], [2.784, 9.106, 19.141], [2.497, 9.153, 21.408], [2.951, 5.73, 18.898], [4.678, 0.472, 17.335], [0.958, 2.396, 18.609], [1.239, 9.15, 22.989], [2.662, 7.676, 17.604], [7.749, 9.153, 21.41], [10.12, 3.879, 17.888], [0.085, 3.901, 23.423], [9.159, 0.402, 21.892], [6.489, 9.154, 22.991], [8.854, 0.395, 19.639], [7.861, 9.168, 17.703], [1.235, 5.65, 22.993], [6.25, 0.829, 18.76], [1.643, 1.671, 16.545], [10.032, 8.103, 16.934], [8.014, 0.533, 15.328], [6.255, 6.67, 16.687], [6.504, 6.777, 13.091], [2.427, 4.957, 15.153], [8.589, 6.43, 14.694], [4.64, 0.534, 14.421], [0.437, 6.213, 11.528], [7.656, 5.315, 11.568], [3.713, 4.389, 13.148], [0.097, 7.082, 18.543], [1.729, 9.261, 15.176], [5.695, 3.901, 16.786], [4.313, 7.448, 12.711], [6.45, 7.263, 19.451], [0.792, 8.956, 19.121]]}, "run_times": ["melt and quench of 2 cells with the learned potential PET-MAD, 64 runs (160 atoms): 2,063 to 6,401 s each on 4 vCPUs (AMD EPYC, Intel Xeon).", "r²SCAN relaxation, 127 runs (160 atoms): 87 to 799 s each on 16 vCPUs (AMD EPYC, Intel Xeon).", "HSE06 single point, 4 runs (160 atoms): 402 to 529 s each on 16 vCPUs (AMD EPYC)."]}